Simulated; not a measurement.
{"conductor": "Ru (hcp)", "space_group": "P6_3/mmc (194)", "shape": "a free-standing (11-20) film", "atoms_in_the_bare_cut's_repeat": "Ru26", "nominal_thickness_nm_at_r²SCAN's_lattice": 1.76, "series": ["The (11-20) films of Ru (hcp)", "Conductors' bare films of about 1.8 nm in thickness"], "about": "The ballistic conductance counts the channels that are open along the current, with the atoms at rest. It's the most that this perfect periodic structure could pass, with ideal contacts, and isn't a resistivity: a real line conducts far less once it's longer than a mean free path, and roughness can scatter its surface's states most.", "method": "Plane-wave PAW DFT in VASP, in r²SCAN, PBEsol, RPBE and PBEsol+SOC, at 450 eV, with the datasets Ru_pv, about 15 Å of vacuum and no dipole correction. The structure is r²SCAN's, and in PBEsol and RPBE it's scaled evenly to that method's own bulk volume, without being relaxed again. PBEsol+SOC adds spin–orbit coupling to PBEsol's converged potential, without further self-consistency. The self-consistent run, which gives the work function, has a Gaussian smearing of 0.06 eV, and k-points that span 60 Å or more. In its fixed potential we took the bands and their slopes at 110 k-points in r²SCAN. Our own script then continued each level linearly across its cell of that mesh, found the chemical potential at 300 K, and averaged the number of open channels over the electrons' energies. The bulk's values are calculated likewise, along the same direction. The nominal thickness is that of a layer that holds the conductor's atoms at the bulk's mean volume for an atom. The excess energy is at 0 K, over as much of the bulk crystal as its atoms make. 1 fΩ m² is 10⁻¹⁵ Ω m², and one quantum is 77.5 µS.", "structure_found_by": "It's a flat cut through the crystal. It keeps r²SCAN's bulk lattice along its plane, in the shortest repeat. PBEsol relaxed all its atoms, both as cut and from a shaken start with no symmetry. The shaken one ended no lower, to within 8 meV, so r²SCAN then relaxed the other. Longer repeats and other packings weren't searched, so it needn't be the lowest form, and a real film might reconstruct or break up. r²SCAN's relaxation has 0.1 eV of smearing, and k-points that span 40 Å or more. With those it also tried a start with parallel moments and one with mixed signs. The cell is 0.213 eV lower with moments, so it was relaxed again with them, and the other methods start from those. Each method's final run also started from larger moments, whose state is taken, with no further relaxation, if it's over 3 meV lower. Another magnetic order may be lower still.", "tests": "Our sums gave free electrons' exact conductance within 1% in one, two and three dimensions, but they can miscount at a node or a small gap, usually upwards, unless the mesh there is very fine. Several metals' bulk conductances are within about 1% of those that a second code, our DFT code, gave by another method, and CoSi's and CuAl2's within 3%. A finer mesh moved most tested bulks' by at most about 1%. In seven films, of Cu, Ru, Mo, NiAl, MoP, CoSi and NbAs, a cutoff of 600 eV, 5 Å more vacuum, denser k-points or a finer mesh for the bands moved r²SCAN's conductance by at most 1.1%, its excess energy by 0.4% and its work function by 0.03 eV (0.7%). ", "lab_check": "The conductance hasn't been checked against measurements. The work functions missed our check, on 24 clean faces of ten elements, in films of 1.5 nm or more, against Derry, Kern and Worth's recommended values (as arXiv:1902.07811 quotes them). On average r²SCAN's were 0.28 eV (5.9%) off, PBEsol's 0.20 eV (4.2%) and RPBE's 0.41 eV (8.7%), mostly too low, where our mark was 5%. Their changes between faces were 38 to 43% off, against a mark of 35%, though about 89% had the right sign.", "doubts": ["Some of these results are doubtful; see the notes after them."], "results": {"r²SCAN": {"ballistic_conductance_along": {"[0001]": {"in_quanta_of_2e2_over_h_per_nm_of_width": 24.6, "per_area_of_the_cross_section_per_fOhm_m2": 1.08, "the_bulk's_per_fOhm_m2": 1.68, "over_the_bulk's": 0.644, "quanta_with_the_chemical_potential_shifted_by_eV": {"-0.2": 24.9, "-0.1": 24.5, "+0.1": 24.6, "+0.2": 26.5}, "percent_in_the_up_spin": 49, "conductivity_over_the_bulk's_if_all_states_had_one_lifetime": 0.414}, "[1-100]": {"in_quanta_of_2e2_over_h_per_nm_of_width": 18.2, "per_area_of_the_cross_section_per_fOhm_m2": 0.803, "the_bulk's_per_fOhm_m2": 1.41, "over_the_bulk's": 0.571, "quanta_with_the_chemical_potential_shifted_by_eV": {"-0.2": 15.5, "-0.1": 16.5, "+0.1": 18.4, "+0.2": 19.7}, "percent_in_the_up_spin": 53, "conductivity_over_the_bulk's_if_all_states_had_one_lifetime": 0.268}}, "density_of_states_at_the_chemical_potential_per_eV_and_atom_of_the_conductor": 0.929, "the_bulk's_density_of_states": 0.771, "work_function_eV": 4.34, "excess_energy_eV_per_atom": 0.342, "excess_energy_per_nominal_surface_J_m2": 3.56, "moments_in_the_atoms'_spheres_muB": {"least": -0.03, "most": 0.98, "sum": 3.7}}, "PBEsol": {"lengths_scaled_by": 0.9942, "ballistic_conductance_along": {"[0001]": {"in_quanta_of_2e2_over_h_per_nm_of_width": 25.9, "per_area_of_the_cross_section_per_fOhm_m2": 1.15, "the_bulk's_per_fOhm_m2": 1.69, "over_the_bulk's": 0.678, "quanta_with_the_chemical_potential_shifted_by_eV": {"-0.2": 27.5, "-0.1": 25.8, "+0.1": 25.1, "+0.2": 26.5}, "conductivity_over_the_bulk's_if_all_states_had_one_lifetime": 0.387}, "[1-100]": {"in_quanta_of_2e2_over_h_per_nm_of_width": 16.9, "per_area_of_the_cross_section_per_fOhm_m2": 0.749, "the_bulk's_per_fOhm_m2": 1.42, "over_the_bulk's": 0.528, "quanta_with_the_chemical_potential_shifted_by_eV": {"-0.2": 16.2, "-0.1": 16.3, "+0.1": 18.6, "+0.2": 19.1}, "conductivity_over_the_bulk's_if_all_states_had_one_lifetime": 0.237}}, "density_of_states_at_the_chemical_potential_per_eV_and_atom_of_the_conductor": 1.02, "the_bulk's_density_of_states": 0.777, "work_function_eV": 4.51, "excess_energy_eV_per_atom": 0.368, "excess_energy_per_nominal_surface_J_m2": 3.87, "moments_in_the_atoms'_spheres_muB": "none"}, "RPBE": {"lengths_scaled_by": 1.0099, "ballistic_conductance_along": {"[0001]": {"in_quanta_of_2e2_over_h_per_nm_of_width": 24.4, "per_area_of_the_cross_section_per_fOhm_m2": 1.06, "the_bulk's_per_fOhm_m2": 1.65, "over_the_bulk's": 0.644, "quanta_with_the_chemical_potential_shifted_by_eV": {"-0.2": 27.2, "-0.1": 24.8, "+0.1": 24.8, "+0.2": 27.1}, "percent_in_the_up_spin": 50, "conductivity_over_the_bulk's_if_all_states_had_one_lifetime": 0.398}, "[1-100]": {"in_quanta_of_2e2_over_h_per_nm_of_width": 16.9, "per_area_of_the_cross_section_per_fOhm_m2": 0.734, "the_bulk's_per_fOhm_m2": 1.38, "over_the_bulk's": 0.531, "quanta_with_the_chemical_potential_shifted_by_eV": {"-0.2": 15.3, "-0.1": 16.0, "+0.1": 18.9, "+0.2": 19.4}, "percent_in_the_up_spin": 52, "conductivity_over_the_bulk's_if_all_states_had_one_lifetime": 0.241}}, "density_of_states_at_the_chemical_potential_per_eV_and_atom_of_the_conductor": 1.02, "the_bulk's_density_of_states": 0.845, "work_function_eV": 4.22, "excess_energy_eV_per_atom": 0.305, "excess_energy_per_nominal_surface_J_m2": 3.12, "moments_in_the_atoms'_spheres_muB": {"least": -0.01, "most": 0.47, "sum": 1.88}}, "PBEsol+SOC": {"lengths_scaled_by": 0.9942, "ballistic_conductance_along": {"[0001]": {"in_quanta_of_2e2_over_h_per_nm_of_width": 23.2, "per_area_of_the_cross_section_per_fOhm_m2": 1.02, "the_bulk's_per_fOhm_m2": 1.66, "over_the_bulk's": 0.617, "quanta_with_the_chemical_potential_shifted_by_eV": {"-0.2": 24.7, "-0.1": 23.0, "+0.1": 23.1, "+0.2": 24.6}, "conductivity_over_the_bulk's_if_all_states_had_one_lifetime": 0.332}, "[1-100]": {"in_quanta_of_2e2_over_h_per_nm_of_width": 15.4, "per_area_of_the_cross_section_per_fOhm_m2": 0.683, "the_bulk's_per_fOhm_m2": 1.41, "over_the_bulk's": 0.485, "quanta_with_the_chemical_potential_shifted_by_eV": {"-0.2": 14.6, "-0.1": 14.9, "+0.1": 17.0, "+0.2": 17.3}, "conductivity_over_the_bulk's_if_all_states_had_one_lifetime": 0.206}}, "density_of_states_at_the_chemical_potential_per_eV_and_atom_of_the_conductor": 1.02, "the_bulk's_density_of_states": 0.78}}, "agreement_on_the_conductance_per_area": {"[0001]": {"range_across_methods_as_percent_of_their_mean": 11, "it_is": "below the bulk's in every method"}, "[1-100]": {"range_across_methods_as_percent_of_their_mean": 16, "it_is": "below the bulk's in every method"}}, "inside_the_film": {"about": "In r²SCAN. The shares of the conductance along [0001] weigh each state by its projections on the atoms' spheres, which favour d orbitals.", "layers": 13, "spacings_of_the_top_layers_in_the_bulk_and_here_A": [[1.354, 1.258], [1.354, 1.341], [1.354, 1.373]], "percent_of_the_conductance_by_layer_from_the_top": [["Ru2", 9.4], ["Ru2", 7.5], ["Ru2", 7.4], ["Ru2", 7.2], ["Ru2", 7.5], ["Ru2", 7.5], ["Ru2", 7.2], ["Ru2", 7.5], ["Ru2", 7.5], ["Ru2", 7.2], ["Ru2", 7.4], ["Ru2", 7.5], ["Ru2", 9.4]]}, "structure_in_r²SCAN": {"repeat_A": [[4.2646, 0.0, 0.0], [0.0, 4.6915, 0.0]], "currents'_directions": {"[0001]": [1.0, 0.0, 0.0], "[1-100]": [0.0, 1.0, 0.0]}, "atoms_A": [["Ru", 3.198, 0.772, 7.617], ["Ru", 1.066, -0.772, 7.617], ["Ru", 3.198, 3.091, 8.875], ["Ru", 1.066, 1.601, 8.875], ["Ru", 3.198, 0.781, 10.216], ["Ru", 1.066, -0.781, 10.216], ["Ru", 3.198, 3.124, 11.589], ["Ru", 1.066, 1.568, 11.589], ["Ru", 3.198, 0.781, 12.943], ["Ru", 1.066, -0.781, 12.943], ["Ru", 3.198, 3.13, 14.291], ["Ru", 1.066, 1.562, 14.291], ["Ru", 3.198, 0.78, 15.65], ["Ru", 1.066, -0.78, 15.65], ["Ru", 3.198, 3.13, 17.009], ["Ru", 1.066, 1.562, 17.009], ["Ru", 3.198, 0.781, 18.357], ["Ru", 1.066, -0.781, 18.357], ["Ru", 3.198, 3.124, 19.711], ["Ru", 1.066, 1.568, 19.711], ["Ru", 3.198, 0.781, 21.084], ["Ru", 1.066, -0.781, 21.084], ["Ru", 3.198, 3.091, 22.425], ["Ru", 1.066, 1.601, 22.425], ["Ru", 3.198, 0.772, 23.683], ["Ru", 1.066, -0.772, 23.683]], "their_moments_muB": [1.0, 1.0, 0.0, 0.0, 0.0, 0.0, -0.02, -0.02, -0.01, -0.01, 0.0, 0.0, 0.0, 0.0, 0.0, 0.0, -0.01, -0.01, -0.02, -0.02, 0.0, 0.0, 0.0, 0.0, 1.0, 1.0]}, "notes_on_the_results": {"doubts": ["It has moments in r²SCAN, unlike the bulk in these runs. r²SCAN tends to overestimate a metal's moments, so they may be too large or spurious.", "The methods differ by over half on the largest moment, which is part of their spread."]}, "run_times": ["r²SCAN relaxation of a bulk crystal, in VASP, 2 runs (2 atoms): 24 to 67 s each on 16 vCPUs (AMD EPYC).", "r²SCAN bands of a bulk crystal, in VASP (2 atoms): 178 s on 16 vCPUs (AMD EPYC).", "PBEsol relaxation of a bulk crystal, in VASP, 2 runs (2 atoms): 9 to 29 s each on 16 vCPUs (AMD EPYC).", "PBEsol bands of a bulk crystal, in VASP (2 atoms): 74 s on 16 vCPUs (AMD EPYC).", "RPBE relaxation of a bulk crystal, in VASP, 2 runs (2 atoms): 18 to 44 s each on 16 vCPUs (AMD EPYC, Intel Xeon).", "RPBE bands of a bulk crystal, in VASP (2 atoms): 67 s on 16 vCPUs (AMD EPYC).", "PBEsol bands with spin–orbit coupling of a bulk crystal, in VASP (2 atoms): 340 s on 16 vCPUs (AMD EPYC).", "PBEsol relaxation of a film, in VASP, 2 runs (26 atoms): 728 to 2,717 s each on 32 vCPUs (AMD EPYC, Intel Xeon).", "r²SCAN relaxation of a film, in VASP, 2 runs (26 atoms): 2,366 to 5,159 s each on 32 vCPUs (AMD EPYC, Intel Xeon).", "r²SCAN single point of a film, in VASP, 3 runs (26 atoms): 2,718 to 6,627 s each on 32 vCPUs (AMD EPYC, Intel Xeon).", "r²SCAN bands of a film, in VASP (26 atoms): 14,308 s on 32 vCPUs (AMD EPYC).", "r²SCAN single point of a bulk crystal, in VASP (2 atoms): 169 s on 16 vCPUs (AMD EPYC).", "PBEsol bands of a film, in VASP (26 atoms): 6,535 s on 32 vCPUs (AMD EPYC).", "PBEsol single point of a film, in VASP (26 atoms): 1,270 s on 32 vCPUs (AMD EPYC).", "PBEsol single point of a bulk crystal, in VASP (2 atoms): 39 s on 16 vCPUs (Intel Xeon).", "RPBE bands of a film, in VASP (26 atoms): 5,262 s on 32 vCPUs (Intel Xeon).", "RPBE single point of a film, in VASP (26 atoms): 2,373 s on 32 vCPUs (AMD EPYC).", "RPBE single point of a bulk crystal, in VASP (2 atoms): 88 s on 16 vCPUs (AMD EPYC).", "PBEsol bands with spin–orbit coupling of a film, in VASP (26 atoms): 9,710 s on 32 vCPUs (AMD EPYC)."]}